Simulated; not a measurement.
{"formula": "LaCoRuB2", "space_group": "I-4m2", "property": "Bader charges", "method": {"name": "r²SCAN, with Bader's analysis of the density", "program": "our DFT code", "known_error": "In our tests on over 100 crystals, our DFT code's and VASP's mean charges of an element differed by 0.01 e in the median, and by about 0.3 e at most, in perchlorates, where our DFT code's match a calculation with all the electrons."}, "notes": ["A Bader charge is not an oxidation state: in a salt it's usually smaller, and in an alloy it also counts how the atoms share the space.", "Our own script averages the atoms' charges, and gives any maximum of the density on a bond between two like atoms of a non-metal or metalloid to those atoms.", "Electrons between the atoms, as in an electride, count as an atom's unless the density has a maximum there.", "The remaining notes are on the crystal's structure and ground state.", "r²SCAN puts the magnetic metals Cr, Fe and Co too low in energy beside many of their compounds, so one that has been made can seem unstable, most of all where that element is among its competing phases."], "values": {"mean_charges_e": {"La": 1.58, "Co": -0.09, "Ru": -0.5, "B": -0.5}, "mean_basin_volumes_Å3": {"La": 21.2, "Co": 12.0, "Ru": 16.4, "B": 11.6}}, "structure": {"cell": {"a": 3.791, "c": 10.147}, "sites": [["La", "2a", 0, 0, 0], ["Co", "2c", 0, 0.5, 0.25], ["Ru", "2d", 0, 0.5, 0.75], ["B", "4e", 0, 0, 0.3268]], "relaxed_in": "r²SCAN", "starting_structure": "a calculated one from the Alexandria database"}, "ground_state": {"method": "r²SCAN", "program": "our DFT code", "energy_above_hull_meV_per_atom": 34, "magnetic_order": "none"}, "run_times": {"this_property": ["Our DFT code, r²SCAN single point with Bader charges (5 atoms, 1,200 k-points): 26 s on 4 vCPUs (AMD EPYC)."]}}